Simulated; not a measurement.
{"what": "Modifying a surface, as before an etch: added Br, on bare Rh(111)", "coverage": "1 Br atom in the cell, which is 1.3 per nm², or 1/12 for each (1×1) cell of the unreconstructed face", "series": "The coverage changes, through 1, 3, 4, 6, 9 and 12 in the cell.", "method": "Plane-wave PAW DFT in our DFT code, with a smooth cutoff centred on 570 eV, a shifted 4×4 mesh, a dipole correction, and Gaussian smearing of 0.2 eV, extrapolated to zero. Slabs and gases were relaxed in r²SCAN+rVV10. RPBE and rev-vdW-DF2 are single points on the r²SCAN+rVV10 structures and lattice, and of those only rev-vdW-DF2 has dispersion. The cell keeps the untreated lattice, so a modified layer can be strained. Energies have no zero-point, thermal or spin–orbit terms, and none is a barrier. Each slab's energy had a search for lower electronic states, spin-polarised ones included. Each gas is the lowest of a few shapes, in each functional's own lowest spin, which needn't be the measured ground state.", "starting_surface": "Rh₆₀, over 74.6 Å². The slab was cut from the bulk crystal, with 5 atomic layers. The lowest 2 are held at the bulk's places.", "search": "Basin hopping with short anneals, on the learned potentials PET-MAD-XS and PET-MAD-S (1.6), which have no spin, tried 7,658 structures, with the added atoms on the surface, in its bonds and beneath it. The lowest structures with other added elements were also tried here, first on a learned potential. The surface's own atoms could move, but none was added or lost. A structure didn't count if a molecule had come off, if two like added atoms had bonded, if one lay among the held atoms, or if it stood over 6 Å above the starting top. DFT calculated 4 of them and relaxed 4, with PET-MAD-S choosing the optimiser's steps. The lowest in this cell needn't be the real surface's form, nor one that it can reach.", "known_errors": "This kind's check against measurements passed for structures, and missed for energies and levels. In r²SCAN+rVV10, 25 bond lengths of adatoms on metals, Si and Ge were off by a mean 1.3% (0.03 Å), and the commonest site was right in all 30 layers, though for I on Ni(100) the lowest structure was a rebuilt one, and not the measured overlayer. It overbound H, O, Cl and I on metals by a mean 12% of the bond to the free atom (0.41 eV in 14 cases, against a mark of 8%), and by 28% in the four with a halogen. On those 14, rev-vdW-DF2 erred by 12% and RPBE by 5%. They take the lowest calculated coverage, which can be below the measured one. In r²SCAN+rVV10, eight changes of a work function, ionisation energy or electron affinity were off by a mean 38% (0.51 eV, against a mark of 25%), and 11 of 12 measured signs were right. The largest error was 87% (2.6 eV), for O on diamond, where the search found a rebuilt layer that the real surface needn't have. Against nine measured enthalpies of reactions among main-group gases, the bare electronic energies were off by a mean 2% (0.16 eV) in r²SCAN+rVV10, 8% in RPBE, 5% in rev-vdW-DF2 and 2% in HSE06. Against four of tungsten's fluorides, which also lack spin–orbit coupling, r²SCAN+rVV10 overbound by a mean 7% (0.9 eV). Removal energies haven't been checked against measurements, and aren't etch rates. They can jump by several eV between coverages, with how well the hole heals. Of about 1,600 whose remaining atoms another calculation also reached, a fifth were over 10% lower with the rest in its lowest known form. RPBE's removal energies can be far below the others'. In one test each on Si, TiN and HfO₂, relaxing the slabs in RPBE at its own volume raised them by 1, 5 and 19% (up to 0.65 eV), which closed under a fifth of that difference. A second search, twice as hard and from another seed, ended over 0.05 eV a cell above or below the first in 3 of 78 plain overlayers, and in 33 of 76 rebuilt layers. Those 33 differed by a median 3% of the mean reaction energy (0.04 eV), and four by over 10%. On the same structures and one k-point, VASP differed from our DFT code by a mean 0.7% in both 173 reaction energies (0.01 eV) and 100 removal energies (0.03 eV).", "doubts": ["Some of these results are doubtful; see the notes after them."], "lowest_structure_in_r²SCAN+rVV10": "The added atoms lie on the surface, and break none of its back bonds.", "reaction_energies_eV (negative is downhill)": [{"reaction": "1/2 Br₂(g) → Br(surface)", "mean_from_the_starting_surface": {"r²SCAN+rVV10": -2.42, "RPBE": -1.58, "rev-vdW-DF2": -2.15}, "methods_on_its_sign": "they agree"}, {"reaction": "Br(g) → Br(surface)", "mean_from_the_starting_surface": {"r²SCAN+rVV10": -3.59, "RPBE": -2.7, "rev-vdW-DF2": -3.4}, "methods_on_its_sign": "they agree"}, {"reaction": "HBr(g) → Br(surface) + 1/2 H₂(g)", "mean_from_the_starting_surface": {"r²SCAN+rVV10": -1.9, "RPBE": -1.11, "rev-vdW-DF2": -1.71}, "methods_on_its_sign": "they agree"}], "taking_off_an_atom": {"about": "The energy to take one atom of the surface into the gas, alone or with ligands from within 5 Å. PET-MAD-S ranked up to 12 unlike atoms that have enough within that reach, mostly with only their own and the nearest others, and DFT relaxed what the easiest of those left behind. That had no further search, so each value is an upper bound on its reaction's energy in this cell. A lone atom was taken from a modified site. Bonds and moves are net changes, since a like atom can drop into the hole. Only these products were tried.", "from_this_surface": [{"leaves_as": "Rh(g)", "its_unpaired_electrons_in_r²SCAN+rVV10": 3, "energy_eV": {"r²SCAN+rVV10": 7.08, "RPBE": 5.97, "rev-vdW-DF2": 7.32}, "methods_on_the_sign": "they agree", "bonds_cut": {"Rh–Rh": 9, "Rh–Br": 1}, "atoms_tried": 1, "largest_move_of_the_rest_Å": 0.16, "doubts": ["Some of these results are doubtful; see the notes after them."], "notes_on_the_results": {"doubts": ["It's magnetic in r²SCAN+rVV10 (8.5 μB over all atoms) but hardly or not at all in RPBE, so that may be r²SCAN's known excess of magnetism.", "In r²SCAN+rVV10 the program warned of: unconfirmed state.", "In RPBE the program warned of: unconfirmed state.", "In rev-vdW-DF2 the program warned of: unconfirmed state."]}}], "from_the_starting_surface": [{"leaves_as": "Rh(g)", "its_unpaired_electrons_in_r²SCAN+rVV10": 3, "energy_eV": {"r²SCAN+rVV10": 7.18, "RPBE": 6.11, "rev-vdW-DF2": 7.41}, "methods_on_the_sign": "they agree", "bonds_cut": {"Rh–Rh": 9}, "atoms_tried": 1, "largest_move_of_the_rest_Å": 0.04, "doubts": ["Some of these results are doubtful; see the notes after them."], "notes_on_the_results": {"doubts": ["It's magnetic in r²SCAN+rVV10 (10.7 μB over all atoms) but hardly or not at all in RPBE, so that may be r²SCAN's known excess of magnetism.", "In r²SCAN+rVV10 the program warned of: unconfirmed state.", "In RPBE the program warned of: unconfirmed state.", "In rev-vdW-DF2 the program warned of: unconfirmed state."]}}]}, "the_modified_layer": {"about": "All in r²SCAN+rVV10, as means over each group. For the surface's own atoms, two numbers are the values before and after the modification. Bonds are judged by distance. A back bond joins two of the starting surface's atoms, other than H and terminal groups, and counts as broken once it's 25% longer or another atom has gone into it. ICOHP (more negative for a stronger covalent bond, and not a bond energy) and the bond order ICOBI come from our DFT code's own, still provisional projection, and compare only between bonds of the same elements. Bader's charges are left out where their basins are in doubt. Löwdin's depend on the projection, and show only trends.", "added_atoms": [{"atoms": "1 Br, bonded to 3 Rh, in an fcc hollow", "height_over_those_Å": 1.98, "Bader_charge_e": -0.28, "Löwdin_charge_e": -0.12, "Br–Rh": {"length_Å": 2.544, "ICOHP_eV": -1.79, "ICOBI": 0.28}}], "lowest_and_highest_added_atom_over_the_starting_top_Å": [2.01, 2.01], "mean_distance_to_the_nearest_like_added_atom_Å": {"Br": 9.28}, "the_surface's_atoms": [{"atoms": "3 Rh, bonded to 1 Br of the added atoms", "rise_Å": 0.03, "Bader_charge_e": [-0.05, 0.04], "change_of_Löwdin_charge_e": 0.06, "size_of_the_Hirshfeld_moment_μB": [0.26, 0.03], "back_bonds_an_atom": {"before": 9.0, "kept": 9.0}, "kept_back_bonds": {"to": "Rh", "length_Å": [2.668, 2.693], "ICOHP_eV": [-1.27, -1.18], "ICOBI": [0.255, 0.231]}}], "broken_back_bonds_in_the_cell": 0, "the_cell's_net_and_summed_absolute_moments_μB": {"before": [8.81, 10.3], "after": [5.72, 6.8], "note": "5.7 of that last sum lies on the held atoms at the slab's back, and not in the modified layer."}}, "levels_eV": {"work_function_before_and_after": {"r²SCAN+rVV10": [5.24, 5.08], "RPBE": [4.99, 4.8], "rev-vdW-DF2": [5.44, 5.21]}, "its_change": {"r²SCAN+rVV10": -0.17, "RPBE": -0.18, "rev-vdW-DF2": -0.24}}, "other_structures": {"others_that_r²SCAN+rVV10_relaxed_to_within_0.01_to_0.2_eV_a_cell": 1, "some_with_other_sites_or_bonds (which needn't be the next lowest)": [{"r²SCAN+rVV10_energy_above_this_one_eV_a_cell": 0.1, "added_atoms": "1 Br bonded to 3 Rh, in an hcp hollow. Broken bonds of the surface's own: 0."}, {"r²SCAN+rVV10_energy_above_this_one_eV_a_cell": 0.8, "added_atoms": "1 Br bonded to 3 Rh. Broken bonds of the surface's own: 20. New ones: 20."}]}, "structure": {"about": "Relaxed in r²SCAN+rVV10, in Cartesian Å, and without its 36 deepest atoms.", "cell": [[9.279, 0.0, 0.0], [-4.639, 8.036, 0.0], [0.0, 0.0, 28.0]], "added": ["Br 4.64 8.03 12.71"], "others": ["Rh 3.84 6.65 10.73", "Rh -0.80 1.38 10.73", "Rh 1.60 0.00 10.73", "Rh -0.76 6.69 10.70", "Rh 1.53 5.35 10.70", "Rh 3.87 4.01 10.70", "Rh 6.17 2.68 10.70", "Rh -0.77 4.03 10.70", "Rh 3.88 1.35 10.70", "Rh -3.08 5.33 10.69", "Rh 1.56 2.71 10.69", "Rh 6.15 0.00 10.69", "Rh 3.10 5.37 8.57", "Rh 7.74 2.66 8.57", "Rh -1.56 8.04 8.57", "Rh 0.77 1.34 8.55", "Rh 5.41 6.70 8.55", "Rh 3.09 8.04 8.55", "Rh 5.42 4.02 8.54", "Rh 0.77 6.70 8.54", "Rh -1.55 5.35 8.54", "Rh 5.41 1.34 8.54", "Rh 0.78 4.02 8.54", "Rh 3.09 2.68 8.54"]}, "notes_on_the_results": {"doubts": ["It's magnetic in r²SCAN+rVV10 (6.8 μB over all atoms) but hardly or not at all in RPBE, so that may be r²SCAN's known excess of magnetism.", "In r²SCAN+rVV10 the program warned of: unconfirmed state.", "In RPBE the program warned of: unconfirmed state.", "In rev-vdW-DF2 the program warned of: unconfirmed state.", "Of the starting surface: It's magnetic in r²SCAN+rVV10 (10.3 μB over all atoms) but hardly or not at all in RPBE, so that may be r²SCAN's known excess of magnetism."]}, "run_times": ["r²SCAN+rVV10 relaxation of the starting surface in our DFT code, with other functionals' single points (60 atoms): 2,460 s on 16 vCPUs (AMD EPYC).", "r²SCAN+rVV10 relaxations of a gas in our DFT code, with other functionals' single points, 5 runs (1 to 2 atoms): 29 to 625 s each on 8 vCPUs (AMD EPYC).", "relaxations with the treatment undone, on the learned potential PET-MAD-S (1.6): 20 s on 32 vCPUs (AMD EPYC).", "r²SCAN+rVV10 relaxations of the surfaces that products leave behind, in our DFT code, with other functionals' single points, 2 runs (59 to 60 atoms): 1,596 to 1,757 s each on 32 vCPUs (AMD EPYC).", "basin hopping on the learned potentials PET-MAD-XS and PET-MAD-S (1.6), 2 runs (61 atoms): 507 to 604 s each on 16 vCPUs (AMD EPYC, Intel Xeon).", "r²SCAN+rVV10 relaxations of a coverage's candidates in our DFT code, with other functionals' single points (61 atoms): 14,572 s on 32 vCPUs (Intel Xeon).", "relaxations with a learned potential, and not DFT, 2 runs (61 atoms): 1 s each on one shared H100."]}